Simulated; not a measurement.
{"formula": "Ag2PdF8", "space_group": "C2/m", "property": "refractive index and optical absorption", "method": {"name": "r²SCAN by independent particles, moved to HSE06's gap, without excitons, local fields, phonons or spin–orbit coupling", "program": "dft", "known_error": "We have no test on magnets, and in our tests on 54 other crystals with direct gaps over 1.2 eV, it missed the refractive index measured below the gap by 3% on average."}, "notes": ["The onsets share the error of HSE06's gap. We have no test on such magnets, and in our tests on 44 magnetic insulators of 3d metals HSE06 missed the measured gap by 0.7 eV on average.", "The remaining notes are on the crystal's structure and ground state.", "r²SCAN can choose the wrong magnetic order, or give one to a crystal that really has none."], "caution": "Some of these results are doubtful; see the notes after them.", "values": {"refractive_index_at_long_wavelengths": 2.12, "electronic_permittivity": 4.51, "refractive_index_at_589_nm": 2.45, "refractive_index_at_589_nm_by_polarisation": {"at 46° from c": 2.34, "nearly perpendicular to the ac plane": 2.41, "at 39° from a": 2.58}, "birefringence_at_long_wavelengths": 0.194, "birefringence_at_589_nm": 0.249, "abbe_number": null, "onset_of_direct_absorption_at_1_per_μm_eV": 2.43, "onset_above_band_gap_eV": 0.34, "onset_of_direct_absorption_at_10_per_μm_eV": 2.49, "direct_absorption_at_589_nm_per_μm": 0, "efficiency_of_an_ideal_solar_cell_0.5_μm_thick_by_direct_absorption_percent": 11.5}, "structure": {"cell": {"a": 9.01, "b": 7.105, "c": 4.659, "beta": 96.83}, "sites": [["Ag", "4i", 0.3582, 0, 0.7309], ["Pd", "2a", 0, 0, 0], ["F", "4i", 0.1259, 0, 0.6941], ["F", "4i", 0.4159, 0, 0.2476], ["F", "8j", 0.1302, 0.1877, 0.1932]], "relaxed_in": "r²SCAN", "starting_structure": "a calculated one from the Alexandria database"}, "ground_state": {"method": "r²SCAN", "program": "dft", "energy_above_hull_meV_per_atom": 37, "magnetic_order": "antiferromagnetic"}, "notes_on_the_results": {"notes": ["Every transition is moved up by 1.60 eV, which makes the least direct gap 2.43 eV, as in HSE06. The band gap in HSE06 is 2.10 eV, and without phonons nothing is absorbed between the two.", "The transition across r²SCAN's least direct gap is weak: its Kane energy 2|p|²/m is 0.01 eV, as a mean over polarisations. No transition at that point up to 3.0 eV higher has a mean Kane energy of 1 eV. But absorption is strong just above that gap, so the transition across the least direct gap doesn't describe the edge.", "The polarisations' onsets lie close together: their spread, from where one reaches 1 per μm to where all do, is 0.02 eV.", "Up to 9 eV, the mean ε₂, smoothed by 0.1 eV, has peaks of 4.7 at 2.7 eV, 6.2 at 4.0 eV, 3.2 at 6.2 eV and 2.4 at 7.5 eV.", "The mean index rises by 0.5218 from 656 to 486 nm, for an Abbe number of 2.8, which doesn't count, since the crystal absorbs at or near those wavelengths.", "Sunlight (AM1.5G) offers 12.5 mA/cm² above the band gap of 2.10 eV, of which a film 500 nm thick on a mirror, with no reflection at its front, absorbs 7.0 by direct transitions. With only the radiative loss of a perfect absorber with that gap, a film's efficiency would be 11.5%. With so indirect a gap a real film also absorbs with a phonon's help, as silicon does, and could be far more efficient. That is as uncertain as the absorption near the edge.", "The shift exceeds the gap that it corrects, so the strength of the absorption near the edge is uncertain. Where that absorption is strong, the index is uncertain too, even at long wavelengths. In a magnet one shift for all transitions is crude, and those within an ion's own shell, which colour many such crystals, are missing.", "The remaining notes are on the crystal's structure and ground state.", "Without a U, the gap in r²SCAN of a compound with moments on an open d shell can be several times too narrow."]}, "run_times": {"this_property": ["HSE06 single point with band energies (22 atoms, 30 k-points, bands at 9 k-points, spin-polarised): 57 s on 16 vCPUs (AMD EPYC).", "r²SCAN single point with independent-particle optics (22 atoms, 144 k-points, 72-point k-mesh for the optics, 187 bands, k·p interpolation between the k-points, spin-polarised): 69 s on 16 vCPUs (AMD EPYC).", "r²SCAN single point with independent-particle optics (22 atoms, 144 k-points, 1 k-point for the optics, 39 empty bands, spin-polarised): 47 s on 16 vCPUs (AMD EPYC).", "Together these used 46 vCPU-minutes."]}}